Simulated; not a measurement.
{"formula": "Mn3Ir", "space_group": "P6_3/mmc", "property": "Bader charges", "method": {"name": "r²SCAN, with Bader's analysis of the density", "program": "our DFT code", "known_error": "In our tests on over 100 crystals, our DFT code's and VASP's mean charges of an element differed by 0.01 e in the median, and by about 0.3 e at most, in perchlorates, where our DFT code's match a calculation with all the electrons."}, "notes": ["Sites are numbered by element in the order of the structure's list, and are given only where an element's atoms differ by 0.05 e or more.", "A range is over the atoms of one site, which the magnetic order or its distortion makes unlike.", "A Bader charge is not an oxidation state: in a salt it's usually smaller, and in an alloy it also counts how the atoms share the space.", "Our own script averages the atoms' charges, and gives any maximum of the density on a bond between two like atoms of a non-metal or metalloid to those atoms.", "Electrons between the atoms, as in an electride, count as an atom's unless the density has a maximum there.", "The values leave out spin–orbit coupling.", "The remaining notes are on the crystal's structure and ground state.", "r²SCAN can give a metal moments that are too large, or that the real one lacks, and can choose the wrong order.", "r²SCAN's large moments on Mn made several metals' volumes over 5% too large in our tests."], "caution": "The crystal's structure or ground state is in some doubt; see the notes after the results.", "values": {"mean_charges_e": {"Mn": 0.53, "Ir": -1.59}, "charges_of_unlike_sites_e": {"Mn": {"from": 0.46, "to": 0.56}}, "mean_basin_volumes_Å3": {"Mn": 11.7, "Ir": 21.3}}, "structure": {"cell": {"a": 5.433, "c": 4.42}, "sites": [["Mn", "6h", 0.8305, 0.661, 0.25], ["Ir", "2c", "1/3", "2/3", 0.25]], "relaxed_in": "r²SCAN", "starting_structure": "a calculated one from the Materials Project"}, "ground_state": {"method": "r²SCAN", "program": "our DFT code", "energy_above_hull_meV_per_atom": 28, "magnetic_order": "ferrimagnetic"}, "notes_on_the_results": {"notes": ["The remaining notes are on the crystal's structure and ground state.", "The crystal lies 28 meV per atom above another structure of this formula, one built by analogy with a form of Re₃Ir, in space group Pm-3m.", "A non-collinear magnetic order, of which none was calculated, is likely to be lower.", "In its magnetic order, a distortion strains the crystal by up to 1.0% and shifts atoms by up to 0.06 Å, which is averaged out in the structure that is given."]}, "run_times": {"this_property": ["Our DFT code, r²SCAN single point with Bader charges (8 atoms, 768 k-points, spin-polarised): 24 s on 16 vCPUs (AMD EPYC)."]}}